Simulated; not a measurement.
{"formula": "Hf2RhIrBi2", "space_group": "Pm", "property": "effective masses", "method": {"name": "r²SCAN without spin–orbit coupling or phonons, as the bare bands' conductivity masses, averaged over each edge's carriers at 300 K", "program": "The DFT code and BoltzTraP2 26.3.1", "known_error": "We have no test on the edges of a gap that may lie between d levels, whose masses depend strongly on the functional."}, "notes": ["A carrier's mass is the harmonic mean over directions.", "The distance to the next band is the least at one k-point, among the states within 0.1 eV of the edge.", "A density-of-states mass gives the effective density of states at 300 K, and can lie under the conductivity mass where a band isn't parabolic.", "Spin–orbit coupling on its heavy atoms can change the masses markedly.", "The remaining notes are on the crystal's structure and ground state.", "The ground state's band edges weren't searched for again with spin–orbit coupling, so its gap with that may be too wide. The ground state's two gaps alone don't show whether spin–orbit coupling has inverted the bands.", "Without spin–orbit coupling, the gap in r²SCAN of a compound of Pb, Bi or Po can be far wider than the real one, as it is in PbTe and Bi₂Te₃."], "caution": "Some of these results are doubtful; see the notes after them.", "values": {"electron_mass_mₑ": 0.068, "electron_masses_by_direction_mₑ": {"at 10° from the normal to the ab plane": 0.067, "at 10° from a": 0.068, "along b": 0.069}, "electron_density_of_states_mass_mₑ": 0.051, "effective_density_of_conduction_states_at_300_K_per_cm3": 2.9e+17, "conduction_bottom_at": "Γ", "distance_to_the_next_conduction_band_eV": 0.89, "hole_mass_mₑ": 0.46, "hole_masses_by_direction_mₑ": {"along c": 0.46, "normal to the bc plane": 0.47, "along b": 0.47}, "hole_density_of_states_mass_mₑ": 1.4, "effective_density_of_valence_states_at_300_K_per_cm3": 4.2e+19, "valence_top_at": "Γ", "distance_to_the_next_valence_band_eV": 0.0}, "structure": {"cell": {"a": 7.838, "b": 4.524, "c": 15.002, "beta": 100.01}, "sites": [["Hf", "1a", 0, 0, 0], ["Hf", "1a", 0.2493, 0, 0.7494], ["Hf", "1a", 0.498, 0, 0.4985], ["Hf", "1a", 0.7487, 0, 0.2492], ["Hf", "1b", 0.2466, 0.5, 0.2482], ["Hf", "1b", 0.4956, 0.5, 0.9982], ["Hf", "1b", 0.7458, 0.5, 0.7485], ["Hf", "1b", 0.9968, 0.5, 0.4984], ["Rh", "1a", 0.4352, 0, 0.3105], ["Rh", "1a", 0.6852, 0, 0.0618], ["Rh", "1a", 0.9348, 0, 0.8116], ["Rh", "1b", 0.9346, 0.5, 0.3106], ["Ir", "1a", 0.1852, 0, 0.5613], ["Ir", "1b", 0.1856, 0.5, 0.0617], ["Ir", "1b", 0.4354, 0.5, 0.8114], ["Ir", "1b", 0.6849, 0.5, 0.5614], ["Bi", "1a", 0.1224, 0, 0.3722], ["Bi", "1a", 0.3764, 0, 0.1248], ["Bi", "1a", 0.6266, 0, 0.8756], ["Bi", "1a", 0.8735, 0, 0.6254], ["Bi", "1b", 0.1188, 0.5, 0.8727], ["Bi", "1b", 0.3718, 0.5, 0.6234], ["Bi", "1b", 0.6217, 0.5, 0.3721], ["Bi", "1b", 0.8694, 0.5, 0.1239]], "relaxed_in": "r²SCAN", "starting_structure": "a calculated one from the Open Quantum Materials Database"}, "ground_state": {"method": "r²SCAN", "program": "dft", "energy_above_hull_meV_per_atom": 0, "magnetic_order": "none"}, "notes_on_the_results": {"notes": ["Three bands meet at the valence top, to within 5 meV.", "Spin–orbit coupling may invert these bands, which would make these masses false.", "The gap of these bands, 0.14 eV, is well under HSE06's with spin–orbit coupling, 0.35, but HSE06 can overstate the gaps of such compounds, so either may be the nearer."]}, "run_times": {"this_property": ["r²SCAN single point with band energies, 6 runs (24 atoms, 40 k-points): from 84 s (bands at 39 k-points) to 9.3 min (bands at 265 k-points) on 16 vCPUs (Intel Xeon), summing to 41 min.", "BoltzTraP2, band interpolation and Boltzmann transport (24 atoms, 10 bands, 719 irreducible k-points): 25 s on 4 vCPUs (AMD EPYC).", "Together these used 11 vCPU-hours."]}}